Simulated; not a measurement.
{"series": "The ions of VOₙF, in the gas", "what_changes": "the number of O ligands, n", "about": "These values are gathered from the members' own records, and the series may have further members that aren't given here. A pair of members is compared in the methods that have both. The methods disagree on it if two put it in opposite orders, each by more than any stated margin, and it's otherwise too close to tell if one is within that margin. Signs are counted likewise. A percentage is null where the mean size is within the margin. Agreement between methods doesn't show that they're right.", "quantities": [{"quantity": "the vertical ionisation energy, in eV", "methods_and_checks": ["Single points in PySCF, in a triple-zeta basis with diffuse functions (quadruple zeta for CCSD(T)), on ωB97X-D3(BJ) structures, with a shared spin–orbit shift and, unless the value is vertical, zero-point energy. A member may never have been made. The check that follows covers only the members that are marked as within it. On 24 measured vertical ionisation energies of transition metals' compounds (d⁰ and d¹⁰ halides and oxides, metallocenes and two carbonyls), ωB97M-V is off by a mean of 0.22 eV (2.3%), which passes the limit of 5% that was set beforehand, as do its trends."], "members": [{"member": "VF", "ωB97M-V": 7.37, "PBE0-D3(BJ)": 7.56, "r²SCAN-D4": 7.67, "B2GP-PLYP-D3(BJ)": 7.35, "CCSD(T)": 7.42}, {"member": "VOF", "note": "In the reference determinant of CCSD(T), VOF⁺ at the neutral's structure is a mixture of spins (⟨S²⟩ is 0.92, against 0.75 for a pure doublet), which makes CCSD(T) and B2GP-PLYP-D3(BJ) less sure.", "ωB97M-V": 9.53, "PBE0-D3(BJ)": 9.51, "r²SCAN-D4": 9.11, "B2GP-PLYP-D3(BJ)": 9.64, "CCSD(T)": 9.23}, {"member": "VO2F", "note": "The double hybrid lies 1.03 eV outside the other functionals' range for this value. Either side may be wrong, as where one determinant describes a species badly. In the reference determinant of CCSD(T), VO2F⁺ at the neutral's structure is a mixture of spins (⟨S²⟩ is 0.98, against 0.75 for a pure doublet), which makes CCSD(T) and B2GP-PLYP-D3(BJ) less sure.", "ωB97M-V": 11.89, "PBE0-D3(BJ)": 11.72, "r²SCAN-D4": 11.59, "B2GP-PLYP-D3(BJ)": 12.92, "CCSD(T)": 12.05}], "agreement": {"margin": 0.05, "all methods": {"on_each_member's_sign": {"agree": 3, "disagree": 0}, "on_each_pair's_order": {"agree": 3, "disagree": 0}}, "PBE0-D3(BJ) against ωB97M-V": {"on_each_member's_sign": {"agree": 3, "disagree": 0}, "on_each_pair's_order": {"agree": 3, "disagree": 0}, "mean_difference": 0.0, "mean_absolute_difference_as_percent_of_the_mean_size": 1.3, "mean_absolute_difference_in_changes_between_members_as_percent_of_their_mean_size": 8.0}, "r²SCAN-D4 against ωB97M-V": {"on_each_member's_sign": {"agree": 3, "disagree": 0}, "on_each_pair's_order": {"agree": 3, "disagree": 0}, "mean_difference": -0.14, "mean_absolute_difference_as_percent_of_the_mean_size": 3.5, "mean_absolute_difference_in_changes_between_members_as_percent_of_their_mean_size": 15.9}, "B2GP-PLYP-D3(BJ) against ωB97M-V": {"on_each_member's_sign": {"agree": 3, "disagree": 0}, "on_each_pair's_order": {"agree": 3, "disagree": 0}, "mean_difference": 0.373, "mean_absolute_difference_as_percent_of_the_mean_size": 4.0, "mean_absolute_difference_in_changes_between_members_as_percent_of_their_mean_size": 23.2}, "CCSD(T) against ωB97M-V": {"on_each_member's_sign": {"agree": 3, "disagree": 0}, "on_each_pair's_order": {"agree": 3, "disagree": 0}, "mean_difference": -0.03, "mean_absolute_difference_as_percent_of_the_mean_size": 1.8, "mean_absolute_difference_in_changes_between_members_as_percent_of_their_mean_size": 10.2}}}, {"quantity": "the adiabatic ionisation energy, in eV", "methods_and_checks": ["Single points in PySCF, in a triple-zeta basis with diffuse functions (quadruple zeta for CCSD(T)), on ωB97X-D3(BJ) structures, with a shared spin–orbit shift and, unless the value is vertical, zero-point energy. A member may never have been made. Each ion has the lowest form that any start reached. Other isomers weren't searched for, and may lie lower. The check that follows covers only the members that are marked as within it. On 23 measured adiabatic ionisation energies of transition metals' compounds (small oxides, carbonyls, Cp compounds and three monofluorides), ωB97M-V is off by a mean of 0.22 eV (2.9%), which passes the limit of 5% that was set beforehand, as do its trends."], "members": [{"member": "VF", "ωB97M-V": 7.32, "PBE0-D3(BJ)": 7.49, "r²SCAN-D4": 7.61, "B2GP-PLYP-D3(BJ)": 7.3, "CCSD(T)": 7.37}, {"member": "VOF", "ωB97M-V": 8.87, "PBE0-D3(BJ)": 8.85, "r²SCAN-D4": 8.49, "B2GP-PLYP-D3(BJ)": 8.57, "CCSD(T)": 8.64}, {"member": "VO2F", "note": "The double hybrid lies 1.09 eV outside the other functionals' range for this value. Either side may be wrong, as where one determinant describes a species badly. In the reference determinant of CCSD(T), VO2F⁺ is a mixture of spins (⟨S²⟩ is 0.97, against 0.75 for a pure doublet), which makes CCSD(T) and B2GP-PLYP-D3(BJ) less sure.", "ωB97M-V": 11.4, "PBE0-D3(BJ)": 11.25, "r²SCAN-D4": 11.11, "B2GP-PLYP-D3(BJ)": 12.49, "CCSD(T)": 11.55}], "agreement": {"margin": 0.05, "all methods": {"on_each_member's_sign": {"agree": 3, "disagree": 0}, "on_each_pair's_order": {"agree": 3, "disagree": 0}}, "PBE0-D3(BJ) against ωB97M-V": {"on_each_member's_sign": {"agree": 3, "disagree": 0}, "on_each_pair's_order": {"agree": 3, "disagree": 0}, "mean_difference": 0.0, "mean_absolute_difference_as_percent_of_the_mean_size": 1.2, "mean_absolute_difference_in_changes_between_members_as_percent_of_their_mean_size": 7.8}, "r²SCAN-D4 against ωB97M-V": {"on_each_member's_sign": {"agree": 3, "disagree": 0}, "on_each_pair's_order": {"agree": 3, "disagree": 0}, "mean_difference": -0.127, "mean_absolute_difference_as_percent_of_the_mean_size": 3.5, "mean_absolute_difference_in_changes_between_members_as_percent_of_their_mean_size": 16.4}, "B2GP-PLYP-D3(BJ) against ωB97M-V": {"on_each_member's_sign": {"agree": 3, "disagree": 0}, "on_each_pair's_order": {"agree": 3, "disagree": 0}, "mean_difference": 0.257, "mean_absolute_difference_as_percent_of_the_mean_size": 5.1, "mean_absolute_difference_in_changes_between_members_as_percent_of_their_mean_size": 34.1}, "CCSD(T) against ωB97M-V": {"on_each_member's_sign": {"agree": 3, "disagree": 0}, "on_each_pair's_order": {"agree": 3, "disagree": 0}, "mean_difference": -0.01, "mean_absolute_difference_as_percent_of_the_mean_size": 1.6, "mean_absolute_difference_in_changes_between_members_as_percent_of_their_mean_size": 9.3}}}, {"quantity": "the adiabatic electron affinity, in eV", "methods_and_checks": ["Single points in PySCF, in a triple-zeta basis with diffuse functions (quadruple zeta for CCSD(T)), on ωB97X-D3(BJ) structures, with a shared spin–orbit shift and, unless the value is vertical, zero-point energy. A member may never have been made. Each ion has the lowest form that any start reached. Other isomers weren't searched for, and may lie lower. The check that follows covers only the members that are marked as within it. On 36 measured adiabatic electron affinities of transition metals' compounds (mostly oxides and carbonyls, with only two halides), ωB97M-V is off by a mean of 0.20 eV (9.8%), which passes the limit of 12% that was set beforehand, as do its trends."], "members": [{"member": "VF", "ωB97M-V": 0.94, "PBE0-D3(BJ)": 0.75, "r²SCAN-D4": 0.68, "B2GP-PLYP-D3(BJ)": 0.9, "CCSD(T)": 1.04}, {"member": "VOF", "ωB97M-V": 1.51, "PBE0-D3(BJ)": 1.65, "r²SCAN-D4": 1.78, "B2GP-PLYP-D3(BJ)": 1.49, "CCSD(T)": 1.61}, {"member": "VO2F", "ωB97M-V": 2.96, "PBE0-D3(BJ)": 2.88, "r²SCAN-D4": 2.68, "B2GP-PLYP-D3(BJ)": 2.24, "CCSD(T)": 2.67}], "agreement": {"margin": 0.05, "all methods": {"on_each_member's_sign": {"agree": 3, "disagree": 0}, "on_each_pair's_order": {"agree": 3, "disagree": 0}}, "PBE0-D3(BJ) against ωB97M-V": {"on_each_member's_sign": {"agree": 3, "disagree": 0}, "on_each_pair's_order": {"agree": 3, "disagree": 0}, "mean_difference": -0.0433, "mean_absolute_difference_as_percent_of_the_mean_size": 7.6, "mean_absolute_difference_in_changes_between_members_as_percent_of_their_mean_size": 16.3}, "r²SCAN-D4 against ωB97M-V": {"on_each_member's_sign": {"agree": 3, "disagree": 0}, "on_each_pair's_order": {"agree": 3, "disagree": 0}, "mean_difference": -0.09, "mean_absolute_difference_as_percent_of_the_mean_size": 15.0, "mean_absolute_difference_in_changes_between_members_as_percent_of_their_mean_size": 27.2}, "B2GP-PLYP-D3(BJ) against ωB97M-V": {"on_each_member's_sign": {"agree": 3, "disagree": 0}, "on_each_pair's_order": {"agree": 3, "disagree": 0}, "mean_difference": -0.26, "mean_absolute_difference_as_percent_of_the_mean_size": 14.4, "mean_absolute_difference_in_changes_between_members_as_percent_of_their_mean_size": 34.7}, "CCSD(T) against ωB97M-V": {"on_each_member's_sign": {"agree": 3, "disagree": 0}, "on_each_pair's_order": {"agree": 3, "disagree": 0}, "mean_difference": -0.03, "mean_absolute_difference_as_percent_of_the_mean_size": 9.1, "mean_absolute_difference_in_changes_between_members_as_percent_of_their_mean_size": 19.3}}}, {"quantity": "the peak of the total cross section for ionisation by electrons, in Å²", "methods_and_checks": ["The binary-encounter-Bethe (BEB) model, on PySCF's Hartree–Fock orbitals with its threshold moved to DFT's ionisation energy, or on G₀W₀'s levels from ωB97X-D3(BJ). Both have core potentials beyond Ne. On 1 measured peak cross section of a transition metal's compound, BEB on Hartree–Fock's levels is off by 0.30 Å² (2.0%), but that is too few to judge."], "members": [{"member": "VF", "BEB on Hartree–Fock's levels": 4.77, "BEB on G₀W₀'s levels": 5.93}, {"member": "VOF", "BEB on Hartree–Fock's levels": 6.04, "BEB on G₀W₀'s levels": 6.86}, {"member": "VO2F", "BEB on Hartree–Fock's levels": 6.4, "BEB on G₀W₀'s levels": 7.54}], "agreement": {"BEB on G₀W₀'s levels against BEB on Hartree–Fock's levels": {"on_each_member's_sign": {"agree": 3, "disagree": 0}, "on_each_pair's_order": {"agree": 3, "disagree": 0}, "mean_difference": 1.04, "mean_absolute_difference_as_percent_of_the_mean_size": 18.1, "mean_absolute_difference_in_changes_between_members_as_percent_of_their_mean_size": 20.9}}}, {"quantity": "the mean static electronic polarisability, in Å³", "methods_and_checks": ["ωB97M-V without its VV10 term, in PySCF, with all electrons in x2c-TZVPPall and diffuse functions. The polarisability is the electronic part alone, from the dipole in small static fields. The check that follows covers only the members that are marked as within it. On 16 measured polarisabilities (of hydrides, halides, three metallocenes and OsO4), ωB97M-V is off by a mean of 0.31 Å³ (3.6%), which passes the limit of 6% that was set beforehand, as do its trends."], "members": [{"member": "VF", "ωB97M-V": 10.4}, {"member": "VOF", "ωB97M-V": 4.55}, {"member": "VO2F", "ωB97M-V": 5.18}]}]}